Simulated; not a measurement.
{"formula": "Ba3ZrRu2O9", "space_group": "P6_3/mmc", "property": "effective masses", "method": {"name": "HSE06 without spin–orbit coupling or phonons, as the bare bands' conductivity masses, averaged over each edge's carriers at 300 K", "program": "dft", "known_error": "We have no test on magnets, and in our tests on 15 crystals without moments and with gaps over 1 eV, HSE06's electron masses were typically 10% from the measured ones, while holes' are less sure."}, "notes": ["The remaining notes are on the crystal's structure and ground state.", "Without a U, r²SCAN can turn an insulating oxide or halide with moments into a metal.", "r²SCAN can give a metal moments that are too large, or that the real one lacks, and can choose the wrong order."], "caution": "Some of these results are doubtful; see the notes after them.", "structure": {"cell": {"a": 5.804, "c": 14.29}, "sites": [["Ba", "2b", 0, 0, 0.25], ["Ba", "4f", "1/3", "2/3", 0.0922], ["Zr", "2a", 0, 0, 0], ["Ru", "4f", "1/3", "2/3", 0.6637], ["O", "6h", 0.5105, 0.021, 0.25], ["O", "12k", 0.1704, 0.3408, 0.5833]], "relaxed_in": "r²SCAN", "starting_structure": "a measured one from the Crystallography Open Database"}, "values": {"electron_mass_mₑ": 1.3, "electron_mass_in_the_lightest_direction_mₑ": 0.99, "electron_mass_in_the_heaviest_direction_mₑ": 1.6, "electron_density_of_states_mass_mₑ": 0.81, "effective_density_of_conduction_states_at_300_K_per_cm3": 1.8e+19, "hole_mass_mₑ": 2.4, "hole_mass_in_the_lightest_direction_mₑ": 2.2, "hole_mass_in_the_heaviest_direction_mₑ": 2.5, "hole_density_of_states_mass_mₑ": 1.4, "effective_density_of_valence_states_at_300_K_per_cm3": 4e+19}, "ground_state": {"method": "r²SCAN", "program": "dft", "energy_above_hull_meV_per_atom": 6, "magnetic_order": "ferromagnetic", "kind_of_order_is_decided_in_this_method": false}, "notes_on_the_results": {"notes": ["Electrons at 300 K, from the DFT code's levels in HSE06, without spin–orbit coupling, which isn't set up here for magnets. The sums are on a k-mesh of 2,048 points, which is filled where there are carriers. HSE06's levels were found at 531 distinct points, and give a gap of 1.09 eV. The electrons lie in one valley at Γ.", "Over all their valleys, the conductivity mass is 1.59 mₑ in the ab plane and 0.99 along c, with a harmonic mean of 1.33. The density-of-states mass is 0.81 mₑ, and so the complexity factor is 0.5, which is that mass over the conductivity mass's harmonic mean in all three directions, both unrounded, to the power 3/2. Among the calculated states within 0.1 eV of the edge, the next band of its spin lies at least 0.17 eV higher at the same wavevector.", "The electrons' edge is of the majority spin. The density-of-states mass is that of one band with both spins which would hold as many carriers. In these bands the largest site moment is 0.89 μB, against r²SCAN's 0.52 μB. The masses are averaged over any magnetic domains, with the moments held in their order, which a real crystal may have lost at 300 K.", "Holes at 300 K, from the DFT code's levels in HSE06, without spin–orbit coupling, which isn't set up here for magnets. The sums are on a k-mesh of 864 points, which is filled where there are carriers. HSE06's levels were found at 400 distinct points, and give a gap of 1.09 eV. The holes lie in one valley at M.", "Over all their valleys, the conductivity mass is 2.49 mₑ in the ab plane and 2.18 along c, with a harmonic mean of 2.37. The density-of-states mass is 1.36 mₑ, and so the complexity factor is 0.4, which is that mass over the conductivity mass's harmonic mean in all three directions, both unrounded, to the power 3/2. Somewhere among the calculated states within 0.1 eV of the edge, the band meets the next of its spin.", "The holes' edge is of the minority spin. The density-of-states mass is that of one band with both spins which would hold as many carriers. In these bands the largest site moment is 0.89 μB, against r²SCAN's 0.52 μB. The masses are averaged over any magnetic domains, with the moments held in their order, which a real crystal may have lost at 300 K.", "HSE06 can hold up moments and open a false gap in a compound of a 4d or 5d metal that is really a metal, as many ruthenates and molybdates are.", "The remaining notes are on the crystal's structure and ground state.", "The magnetic order is undecided, since the lowest states are too close to rank with confidence.", "The Ru ions lie on a symmetry axis and, by a rough count from the net moment, may have their d level partly filled. Uniform strains that split it led to no clearly lower state, but no run started from a Jahn–Teller distortion that alternates from ion to ion. So r²SCAN could have missed a gap that needs such a distortion, or an order of the orbitals or charges.", "The ground state leaves out spin–orbit coupling, which is strong on Ru, and can change or remove the moments, and with them the order and any gap."]}, "run_times": {"this_property": ["HSE06 single point with band energies, 127 runs (30 atoms, 50 k-points, spin-polarised): from 5.2 min (bands at 7 k-points) to 22 min (bands at 8 k-points) on 32 vCPUs, summing to 25 h.", "PBEsol+U single point, 2 runs (30 atoms, 9 k-points, spin-polarised): 14 to 49 s each on 4 vCPUs (AMD EPYC).", "PBEsol+U search for the lowest filling of the orbitals (30 atoms, 9 k-points, spin-polarised, light settings): 11 min on 4 vCPUs (AMD EPYC).", "PBEsol+U single point, 2 runs (30 atoms, 9 k-points, spin-polarised): 17 to 18 s each on 4 vCPUs (AMD EPYC).", "Together these used 800 vCPU-hours."]}}